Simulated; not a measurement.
{"material": "amorphous Lu₀.₇Hf₀.₃O₁.₆₅ on GaN", "family": "amorphous insulators on GaN and silicon carbide", "design": {"channel": "GaN", "host": "Lu", "guest": "Hf", "share": 0.3, "nitrogen": 0}, "what": "one periodic stack of partly crystallised Lu₀.₇Hf₀.₃O₁.₆₅ and GaN(0001), with two interfaces", "formula": "Ga120Hf12Lu28H18N120O75", "method": "Quenched from the melt with the learned potential PET-MAD, and partly relaxed in r²SCAN with the channel's inner planes held. The barriers use this stack's line-up, HSE06 edges for the channel, and dielectric-dependent PBE0 edges for the vibrating glass. The channel is two mirrored halves, whose backs are capped with hydrogen and face each other across a gap.", "check_against_measurements": {"summary": "Barriers for holes were compared with 18 photoemission values from three groups, mostly of simple oxides on GaN. A change of insulator within one group's values was 0.63 eV off, against 1.03 eV for predicting no change, but among the metal oxides alone it was hardly better than predicting no change. Barriers for electrons failed the same check (1.6 eV off, no better than no change), and oxynitrides, the interface's own dipole and the other properties are unchecked.", "properties": {"barrier for holes": {"bar": "missed, with an error in a change of 0.63 eV, where 0.5 was allowed and predicting no change gives 1.03", "least_change_taken_as_resolved": "0.65 eV"}}, "failed": {"barrier for electrons": "an error in a change of 1.63 eV, against a bar of 0.50 and 1.60 for predicting no change"}}, "known_limit": "Against 12 measured cases on GaN and SiC, ten of this method's conduction edges were within about 0.8 eV, as often high as low. MgO's was about 3 eV too low, and that of an oxide of Al and Ti 1.5 eV too high. So a change in the barrier for electrons between insulators was no better than predicting none.", "caveats": ["By our own rule, a cell is partly crystallised if its cations' strongest Bragg peak is over half a perfect crystal's. Glassy ones have 0.15 to 0.4 of it, and some lie between.", "The hybrid's gaps of these glasses can miss those of real films by about 2 eV either way. Silica's is 9.9 eV against a measured 8.9 (Afanas'ev and Stesmans, 2000), and MgO's barriers on GaN are 2.3 eV for holes and 0.1 for electrons, against a measured 1.2 and 2.8 (Supardan and colleagues, 2019)."], "quench_ps": 13.8, "partly_crystallised": true, "strongest_bragg_peak_of_the_cations": 0.713, "barriers_ev": {"electrons": 0.88, "holes": 1.759}, "r2scan_gap_at_one_k_point_ev": 2.43, "largest_force_left_ev_angstrom": 0.078, "structure_from_learned_potential": {"lattice_angstrom": [[9.567, 5.524, 0.0], [-9.567, 5.524, 0.0], [0.0, 0.0, 44.64]], "sites_fractional": [["Ga", 0.995, 0.4967, 0.6279], ["Ga", 0.1637, 0.8297, 0.6273], ["Ga", 0.9964, 0.9966, 0.6291], ["Ga", 0.1645, 0.3299, 0.6282], ["Ga", 0.3263, 0.6605, 0.6292], ["Ga", 0.3293, 0.1611, 0.6297], ["Ga", 0.4955, 0.4969, 0.6278], ["Ga", 0.6594, 0.8265, 0.6285], ["Ga", 0.4944, 0.9967, 0.6277], ["Ga", 0.6644, 0.3276, 0.6259], ["Ga", 0.8263, 0.661, 0.6278], ["Ga", 0.8282, 0.1604, 0.6283], ["N", 0.1632, 0.6635, 0.6136], ["N", 0.3292, 0.9974, 0.6137], ["N", 0.1644, 0.1623, 0.6145], ["N", 0.3294, 0.4964, 0.6135], ["N", 0.4936, 0.8293, 0.6148], ["N", 0.4946, 0.3276, 0.6146], ["N", 0.6622, 0.6634, 0.6133], ["N", 0.8286, 0.994, 0.6144], ["N", 0.6628, 0.16, 0.6131], ["N", 0.8294, 0.4959, 0.613], ["N", 0.9957, 0.8299, 0.6147], ["N", 0.995, 0.328, 0.6146], ["Ga", 0.1667, 0.6663, 0.5703], ["Ga", 0.333, 0.0002, 0.5702], ["Ga", 0.1666, 0.166, 0.5707], ["Ga", 0.3329, 0.4998, 0.5703], ["Ga", 0.499, 0.8325, 0.5707], ["Ga", 0.4987, 0.3324, 0.5705], ["Ga", 0.6662, 0.6665, 0.5701], ["Ga", 0.8329, 0.9991, 0.5706], ["Ga", 0.6665, 0.1655, 0.5698], ["Ga", 0.8333, 0.4999, 0.5698], ["Ga", 0.9994, 0.833, 0.5706], ["Ga", 0.9994, 0.3326, 0.5706], ["N", 0.0, 0.5, 0.556], ["N", 0.1667, 0.8333, 0.556], ["N", 0.0, 0.0, 0.556], ["N", 0.1667, 0.3333, 0.556], ["N", 0.3333, 0.6667, 0.556], ["N", 0.3333, 0.1667, 0.556], ["N", 0.5, 0.5, 0.556], ["N", 0.6667, 0.8333, 0.556], ["N", 0.5, 0.0, 0.556], ["N", 0.6667, 0.3333, 0.556], ["N", 0.8333, 0.6667, 0.556], ["N", 0.8333, 0.1667, 0.556], ["Ga", 0.0, 0.5, 0.5122], ["Ga", 0.1667, 0.8333, 0.5122], ["Ga", 0.0, 0.0, 0.5122], ["Ga", 0.1667, 0.3333, 0.5122], ["Ga", 0.3333, 0.6667, 0.5122], ["Ga", 0.3333, 0.1667, 0.5122], ["Ga", 0.5, 0.5, 0.5122], ["Ga", 0.6667, 0.8333, 0.5122], ["Ga", 0.5, 0.0, 0.5122], ["Ga", 0.6667, 0.3333, 0.5122], ["Ga", 0.8333, 0.6667, 0.5122], ["Ga", 0.8333, 0.1667, 0.5122], ["N", 0.1667, 0.6667, 0.4978], ["N", 0.3333, 1.0, 0.4978], ["N", 0.1667, 0.1667, 0.4978], ["N", 0.3333, 0.5, 0.4978], ["N", 0.5, 0.8333, 0.4978], ["N", 0.5, 0.3333, 0.4978], ["N", 0.6667, 0.6667, 0.4978], ["N", 0.8333, 1.0, 0.4978], ["N", 0.6667, 0.1667, 0.4978], ["N", 0.8333, 0.5, 0.4978], ["N", 0.0, 0.8333, 0.4978], ["N", 1.0, 0.3333, 0.4978], ["Ga", 0.1667, 0.6667, 0.454], ["Ga", 0.3333, 1.0, 0.454], ["Ga", 0.1667, 0.1667, 0.454], ["Ga", 0.3333, 0.5, 0.454], ["Ga", 0.5, 0.8333, 0.454], ["Ga", 0.5, 0.3333, 0.454], ["Ga", 0.6667, 0.6667, 0.454], ["Ga", 0.8333, 1.0, 0.454], ["Ga", 0.6667, 0.1667, 0.454], ["Ga", 0.8333, 0.5, 0.454], ["Ga", 0.0, 0.8333, 0.454], ["Ga", 1.0, 0.3333, 0.454], ["N", 0.0, 0.5, 0.4396], ["N", 0.1667, 0.8333, 0.4396], ["N", 0.0, 0.0, 0.4396], ["N", 0.1667, 0.3333, 0.4396], ["N", 0.3333, 0.6667, 0.4396], ["N", 0.3333, 0.1667, 0.4396], ["N", 0.5, 0.5, 0.4396], ["N", 0.6667, 0.8333, 0.4396], ["N", 0.5, 0.0, 0.4396], ["N", 0.6667, 0.3333, 0.4396], ["N", 0.8333, 0.6667, 0.4396], ["N", 0.8333, 0.1667, 0.4396], ["Ga", 0.0, 0.5, 0.3958], ["Ga", 0.1667, 0.8333, 0.3958], ["Ga", 0.0, 0.0, 0.3958], ["Ga", 0.1667, 0.3333, 0.3958], ["Ga", 0.3333, 0.6667, 0.3958], ["Ga", 0.3333, 0.1667, 0.3958], ["Ga", 0.5, 0.5, 0.3958], ["Ga", 0.6667, 0.8333, 0.3958], ["Ga", 0.5, 0.0, 0.3958], ["Ga", 0.6667, 0.3333, 0.3958], ["Ga", 0.8333, 0.6667, 0.3958], ["Ga", 0.8333, 0.1667, 0.3958], ["N", 0.1667, 0.6667, 0.3815], ["N", 0.3333, 1.0, 0.3815], ["N", 0.1667, 0.1667, 0.3815], ["N", 0.3333, 0.5, 0.3815], ["N", 0.5, 0.8333, 0.3815], ["N", 0.5, 0.3333, 0.3815], ["N", 0.6667, 0.6667, 0.3815], ["N", 0.8333, 1.0, 0.3815], ["N", 0.6667, 0.1667, 0.3815], ["N", 0.8333, 0.5, 0.3815], ["N", 0.0, 0.8333, 0.3815], ["N", 1.0, 0.3333, 0.3815], ["H", 0.3333, 1.0, 0.3586], ["H", 0.1667, 0.1667, 0.3586], ["H", 0.3333, 0.5, 0.3586], ["H", 0.5, 0.8333, 0.3586], ["H", 0.6667, 0.6667, 0.3586], ["H", 0.6667, 0.1667, 0.3586], ["H", 0.8333, 0.5, 0.3586], ["H", 0.0, 0.8333, 0.3586], ["H", 1.0, 0.3333, 0.3586], ["Ga", 0.0019, 0.5085, 0.9995], ["Ga", 0.1714, 0.8421, 0.0011], ["Ga", 0.0023, 0.0038, 0.0013], ["Ga", 0.1704, 0.3381, 0.001], ["Ga", 0.3347, 0.6774, 0.9984], ["Ga", 0.3406, 0.1741, 0.9995], ["Ga", 0.5017, 0.5063, 0.0011], ["Ga", 0.668, 0.8394, 0.0009], ["Ga", 0.5035, 0.0066, 0.9992], ["Ga", 0.6686, 0.3398, 0.001], ["Ga", 0.8268, 0.6673, 0.0008], ["Ga", 0.8372, 0.1735, 0.9993], ["N", 0.1685, 0.6727, 0.0142], ["N", 0.3384, 0.0066, 0.0147], ["N", 0.1703, 0.171, 0.0148], ["N", 0.3345, 0.509, 0.0136], ["N", 0.5011, 0.8401, 0.0143], ["N", 0.5034, 0.3409, 0.0153], ["N", 0.6666, 0.6733, 0.0158], ["N", 0.8358, 0.007, 0.0144], ["N", 0.6697, 0.1718, 0.0137], ["N", 0.8357, 0.505, 0.0148], ["N", 0.999, 0.834, 0.0141], ["N", 0.0024, 0.3403, 0.0139], ["Ga", 0.1672, 0.6672, 0.0579], ["Ga", 0.3347, 0.0013, 0.0581], ["Ga", 0.1677, 0.1672, 0.0582], ["Ga", 0.3337, 0.5018, 0.0578], ["Ga", 0.4998, 0.8341, 0.0579], ["Ga", 0.5002, 0.334, 0.0584], ["Ga", 0.6668, 0.6675, 0.0588], ["Ga", 0.8336, 0.0011, 0.0581], ["Ga", 0.6671, 0.167, 0.0578], ["Ga", 0.834, 0.5006, 0.0583], ["Ga", 0.9998, 0.8331, 0.0581], ["Ga", 0.0002, 0.3342, 0.0578], ["N", 0.0, 0.5, 0.0725], ["N", 0.1667, 0.8333, 0.0725], ["N", 0.0, 0.0, 0.0725], ["N", 0.1667, 0.3333, 0.0725], ["N", 0.3333, 0.6667, 0.0725], ["N", 0.3333, 0.1667, 0.0725], ["N", 0.5, 0.5, 0.0725], ["N", 0.6667, 0.8333, 0.0725], ["N", 0.5, 0.0, 0.0725], ["N", 0.6667, 0.3333, 0.0725], ["N", 0.8333, 0.6667, 0.0725], ["N", 0.8333, 0.1667, 0.0725], ["Ga", 0.0, 0.5, 0.1164], ["Ga", 0.1667, 0.8333, 0.1164], ["Ga", 0.0, 0.0, 0.1164], ["Ga", 0.1667, 0.3333, 0.1164], ["Ga", 0.3333, 0.6667, 0.1164], ["Ga", 0.3333, 0.1667, 0.1164], ["Ga", 0.5, 0.5, 0.1164], ["Ga", 0.6667, 0.8333, 0.1164], ["Ga", 0.5, 0.0, 0.1164], ["Ga", 0.6667, 0.3333, 0.1164], ["Ga", 0.8333, 0.6667, 0.1164], ["Ga", 0.8333, 0.1667, 0.1164], ["N", 0.1667, 0.6667, 0.1307], ["N", 0.3333, 1.0, 0.1307], ["N", 0.1667, 0.1667, 0.1307], ["N", 0.3333, 0.5, 0.1307], ["N", 0.5, 0.8333, 0.1307], ["N", 0.5, 0.3333, 0.1307], ["N", 0.6667, 0.6667, 0.1307], ["N", 0.8333, 1.0, 0.1307], ["N", 0.6667, 0.1667, 0.1307], ["N", 0.8333, 0.5, 0.1307], ["N", 0.0, 0.8333, 0.1307], ["N", 1.0, 0.3333, 0.1307], ["Ga", 0.1667, 0.6667, 0.1745], ["Ga", 0.3333, 1.0, 0.1745], ["Ga", 0.1667, 0.1667, 0.1745], ["Ga", 0.3333, 0.5, 0.1745], ["Ga", 0.5, 0.8333, 0.1745], ["Ga", 0.5, 0.3333, 0.1745], ["Ga", 0.6667, 0.6667, 0.1745], ["Ga", 0.8333, 1.0, 0.1745], ["Ga", 0.6667, 0.1667, 0.1745], ["Ga", 0.8333, 0.5, 0.1745], ["Ga", 0.0, 0.8333, 0.1745], ["Ga", 1.0, 0.3333, 0.1745], ["N", 0.0, 0.5, 0.1889], ["N", 0.1667, 0.8333, 0.1889], ["N", 0.0, 0.0, 0.1889], ["N", 0.1667, 0.3333, 0.1889], ["N", 0.3333, 0.6667, 0.1889], ["N", 0.3333, 0.1667, 0.1889], ["N", 0.5, 0.5, 0.1889], ["N", 0.6667, 0.8333, 0.1889], ["N", 0.5, 0.0, 0.1889], ["N", 0.6667, 0.3333, 0.1889], ["N", 0.8333, 0.6667, 0.1889], ["N", 0.8333, 0.1667, 0.1889], ["Ga", 0.0, 0.5, 0.2327], ["Ga", 0.1667, 0.8333, 0.2327], ["Ga", 0.0, 0.0, 0.2327], ["Ga", 0.1667, 0.3333, 0.2327], ["Ga", 0.3333, 0.6667, 0.2327], ["Ga", 0.3333, 0.1667, 0.2327], ["Ga", 0.5, 0.5, 0.2327], ["Ga", 0.6667, 0.8333, 0.2327], ["Ga", 0.5, 0.0, 0.2327], ["Ga", 0.6667, 0.3333, 0.2327], ["Ga", 0.8333, 0.6667, 0.2327], ["Ga", 0.8333, 0.1667, 0.2327], ["N", 0.1667, 0.6667, 0.2471], ["N", 0.3333, 1.0, 0.2471], ["N", 0.1667, 0.1667, 0.2471], ["N", 0.3333, 0.5, 0.2471], ["N", 0.5, 0.8333, 0.2471], ["N", 0.5, 0.3333, 0.2471], ["N", 0.6667, 0.6667, 0.2471], ["N", 0.8333, 1.0, 0.2471], ["N", 0.6667, 0.1667, 0.2471], ["N", 0.8333, 0.5, 0.2471], ["N", 0.0, 0.8333, 0.2471], ["N", 1.0, 0.3333, 0.2471], ["H", 0.3333, 1.0, 0.2699], ["H", 0.1667, 0.1667, 0.2699], ["H", 0.3333, 0.5, 0.2699], ["H", 0.5, 0.8333, 0.2699], ["H", 0.6667, 0.6667, 0.2699], ["H", 0.6667, 0.1667, 0.2699], ["H", 0.8333, 0.5, 0.2699], ["H", 0.0, 0.8333, 0.2699], ["H", 1.0, 0.3333, 0.2699], ["O", 0.1082, 0.2917, 0.8497], ["O", 0.1254, 0.3058, 0.7882], ["Lu", 0.3192, 0.4498, 0.7619], ["O", 0.777, 0.5813, 0.8393], ["Lu", 0.1819, 0.1636, 0.9372], ["O", 0.8747, 0.2784, 0.7796], ["O", 0.5138, 0.5199, 0.9031], ["Hf", 0.3576, 0.9549, 0.8127], ["O", 0.8164, 0.6381, 0.6685], ["O", 0.4803, 0.0113, 0.725], ["Lu", 0.6726, 0.1913, 0.9311], ["O", 0.2687, 0.0979, 0.7316], ["O", 0.7216, 0.0666, 0.8981], ["O", 0.164, 0.3232, 0.6693], ["Lu", 0.796, 0.7326, 0.8752], ["O", 0.8136, 0.594, 0.7261], ["O", 0.3064, 0.0804, 0.8372], ["O", 0.8891, 0.7809, 0.7792], ["O", 0.1638, 0.3315, 0.9593], ["Hf", 0.0702, 0.9266, 0.757], ["Hf", 0.969, 0.1719, 0.761], ["O", 0.261, 0.1877, 0.8915], ["O", 0.0194, 0.5578, 0.8498], ["O", 0.3846, 0.0305, 0.897], ["Lu", 0.845, 0.4398, 0.7536], ["O", 0.8831, 0.3384, 0.9021], ["Hf", 0.6119, 0.8969, 0.8722], ["O", 0.668, 0.8456, 0.9599], ["O", 0.0345, 0.5383, 0.7272], ["Lu", 0.9918, 0.6658, 0.6944], ["O", 0.4182, 0.8372, 0.7796], ["Lu", 0.1421, 0.4728, 0.6959], ["O", 0.9751, 0.8683, 0.8444], ["O", 0.6681, 0.4363, 0.7757], ["Lu", 0.0001, 0.7053, 0.8196], ["O", 0.0087, 0.5184, 0.9575], ["Lu", 0.1596, 0.9391, 0.8761], ["O", 0.6908, 0.8126, 0.9019], ["O", 0.3156, 0.637, 0.6701], ["Lu", 0.0518, 0.4272, 0.8131], ["O", 0.502, 0.5002, 0.6688], ["O", 0.01, 0.1834, 0.911], ["O", 0.9754, 0.8787, 0.9054], ["Lu", 0.3109, 0.4211, 0.8795], ["O", 0.0075, 0.571, 0.7863], ["Hf", 0.033, 0.3744, 0.9352], ["O", 0.7595, 0.0966, 0.7273], ["O", 0.8087, 0.0421, 0.8457], ["Lu", 0.4516, 0.7037, 0.8139], ["O", 0.6069, 0.2771, 0.8417], ["Lu", 0.5062, 0.6853, 0.9331], ["Lu", 0.2, 0.6822, 0.7582], ["Hf", 0.6408, 0.4817, 0.9333], ["O", 0.1608, 0.7739, 0.9041], ["O", 0.6456, 0.8147, 0.6699], ["O", 0.7971, 0.1326, 0.67], ["Lu", 0.4811, 0.6479, 0.6964], ["O", 0.3514, 0.7174, 0.9569], ["O", 0.171, 0.8324, 0.6692], ["Hf", 0.3077, 0.9785, 0.6974], ["O", 0.1836, 0.8518, 0.9596], ["O", 0.5148, 0.5242, 0.9601], ["Lu", 0.482, 0.2337, 0.7555], ["O", 0.3091, 0.1334, 0.6723], ["O", 0.8443, 0.1873, 0.9569], ["O", 0.1828, 0.8766, 0.7864], ["O", 0.4819, 0.0148, 0.6696], ["O", 0.6298, 0.8031, 0.7325], ["Lu", 0.8016, 0.4298, 0.8682], ["Lu", 0.9888, 0.7257, 0.9348], ["O", 0.3103, 0.5977, 0.7299], ["Lu", 0.8098, 0.9664, 0.6954], ["O", 0.992, 0.0078, 0.6707], ["O", 0.3429, 0.5954, 0.8519], ["O", 0.8129, 0.5833, 0.9035], ["O", 0.1124, 0.2967, 0.7302], ["O", 0.0381, 0.053, 0.7887], ["Hf", 0.4457, 0.2122, 0.8731], ["O", 0.2551, 0.5706, 0.7911], ["Hf", 0.343, 0.8775, 0.9319], ["O", 0.0022, 0.5075, 0.6688], ["Hf", 0.6527, 0.1558, 0.6939], ["O", 0.8609, 0.2998, 0.8415], ["O", 0.7398, 0.9952, 0.7844], ["Lu", 0.6846, 0.634, 0.7557], ["O", 0.217, 0.8139, 0.8424], ["Lu", 0.2139, 0.2118, 0.8186], ["O", 0.3516, 0.1871, 0.9595], ["O", 0.665, 0.3106, 0.6672], ["Hf", 0.5899, 0.9422, 0.7521], ["Lu", 0.8393, 0.982, 0.932], ["O", 0.4041, 0.3523, 0.8469], ["O", 0.6528, 0.7729, 0.8421], ["Lu", 0.2113, 0.655, 0.8742], ["Lu", 0.5767, 0.444, 0.8167], ["O", 0.6708, 0.3475, 0.9595], ["O", 0.9728, 0.0125, 0.7316], ["O", 0.4363, 0.8031, 0.8998], ["O", 0.6568, 0.2983, 0.7242], ["Lu", 0.8409, 0.9057, 0.8139], ["O", 0.5164, 0.9398, 0.8358], ["O", 0.5056, 0.4862, 0.7289], ["O", 0.5286, 0.5924, 0.79], ["O", 0.3741, 0.2994, 0.7855], ["Lu", 0.6481, 0.4661, 0.6929], ["Lu", 0.7031, 0.1456, 0.8147], ["O", 0.5085, 0.0196, 0.9566], ["O", 0.1839, 0.4879, 0.9052], ["O", 0.0035, 0.0016, 0.9602], ["O", 0.1405, 0.8279, 0.7272], ["Lu", 0.1552, 0.1668, 0.6973], ["Hf", 0.9228, 0.2079, 0.8732], ["O", 0.5237, 0.1122, 0.7868], ["O", 0.7999, 0.643, 0.9596], ["O", 0.6083, 0.3163, 0.902]]}, "structure_after_r2scan": {"lattice_angstrom": [[9.567, 5.524, 0.0], [-9.567, 5.524, 0.0], [0.0, 0.0, 44.64]], "sites_fractional": [["Ga", 0.9969, 0.4956, 0.6279], ["Ga", 0.1657, 0.8291, 0.6275], ["Ga", 0.9977, 0.9958, 0.6291], ["Ga", 0.1657, 0.3287, 0.6281], ["Ga", 0.3283, 0.6597, 0.6293], ["Ga", 0.3306, 0.1601, 0.6297], ["Ga", 0.4971, 0.4961, 0.6279], ["Ga", 0.6615, 0.8262, 0.6284], ["Ga", 0.4957, 0.996, 0.6278], ["Ga", 0.6656, 0.3267, 0.626], ["Ga", 0.8283, 0.6601, 0.6279], ["Ga", 0.8295, 0.1597, 0.6283], ["N", 0.165, 0.6628, 0.6137], ["N", 0.3307, 0.9967, 0.6137], ["N", 0.1657, 0.1613, 0.6145], ["N", 0.3308, 0.4955, 0.6136], ["N", 0.4953, 0.8288, 0.6148], ["N", 0.496, 0.3268, 0.6146], ["N", 0.664, 0.6627, 0.6134], ["N", 0.8303, 0.9937, 0.6144], ["N", 0.664, 0.1593, 0.6132], ["N", 0.8311, 0.4949, 0.6131], ["N", 0.9975, 0.8292, 0.6148], ["N", 0.9966, 0.3271, 0.6146], ["Ga", 0.1669, 0.6663, 0.5704], ["Ga", 0.3331, 0.0001, 0.5702], ["Ga", 0.1668, 0.166, 0.5707], ["Ga", 0.3331, 0.4997, 0.5704], ["Ga", 0.4992, 0.8325, 0.5708], ["Ga", 0.4988, 0.3324, 0.5706], ["Ga", 0.6665, 0.6664, 0.5702], ["Ga", 0.833, 0.9991, 0.5706], ["Ga", 0.6665, 0.1655, 0.5699], ["Ga", 0.8336, 0.4998, 0.5699], ["Ga", 0.9996, 0.833, 0.5707], ["Ga", 0.9996, 0.3326, 0.5707], ["N", 0.0, 0.5, 0.556], ["N", 0.1667, 0.8333, 0.556], ["N", 0.0, 0.0, 0.556], ["N", 0.1667, 0.3333, 0.556], ["N", 0.3333, 0.6667, 0.556], ["N", 0.3333, 0.1667, 0.556], ["N", 0.5, 0.5, 0.556], ["N", 0.6667, 0.8333, 0.556], ["N", 0.5, 0.0, 0.556], ["N", 0.6667, 0.3333, 0.556], ["N", 0.8333, 0.6667, 0.556], ["N", 0.8333, 0.1667, 0.556], ["Ga", 0.0, 0.5, 0.5122], ["Ga", 0.1667, 0.8333, 0.5122], ["Ga", 0.0, 0.0, 0.5122], ["Ga", 0.1667, 0.3333, 0.5122], ["Ga", 0.3333, 0.6667, 0.5122], ["Ga", 0.3333, 0.1667, 0.5122], ["Ga", 0.5, 0.5, 0.5122], ["Ga", 0.6667, 0.8333, 0.5122], ["Ga", 0.5, 0.0, 0.5122], ["Ga", 0.6667, 0.3333, 0.5122], ["Ga", 0.8333, 0.6667, 0.5122], ["Ga", 0.8333, 0.1667, 0.5122], ["N", 0.1667, 0.6667, 0.4978], ["N", 0.3333, 1.0, 0.4978], ["N", 0.1667, 0.1667, 0.4978], ["N", 0.3333, 0.5, 0.4978], ["N", 0.5, 0.8333, 0.4978], ["N", 0.5, 0.3333, 0.4978], ["N", 0.6667, 0.6667, 0.4978], ["N", 0.8333, 1.0, 0.4978], ["N", 0.6667, 0.1667, 0.4978], ["N", 0.8333, 0.5, 0.4978], ["N", 0.0, 0.8333, 0.4978], ["N", 1.0, 0.3333, 0.4978], ["Ga", 0.1667, 0.6667, 0.454], ["Ga", 0.3333, 1.0, 0.454], ["Ga", 0.1667, 0.1667, 0.454], ["Ga", 0.3333, 0.5, 0.454], ["Ga", 0.5, 0.8333, 0.454], ["Ga", 0.5, 0.3333, 0.454], ["Ga", 0.6667, 0.6667, 0.454], ["Ga", 0.8333, 1.0, 0.454], ["Ga", 0.6667, 0.1667, 0.454], ["Ga", 0.8333, 0.5, 0.454], ["Ga", 0.0, 0.8333, 0.454], ["Ga", 1.0, 0.3333, 0.454], ["N", 0.0, 0.5, 0.4396], ["N", 0.1667, 0.8333, 0.4396], ["N", 0.0, 0.0, 0.4396], ["N", 0.1667, 0.3333, 0.4396], ["N", 0.3333, 0.6667, 0.4396], ["N", 0.3333, 0.1667, 0.4396], ["N", 0.5, 0.5, 0.4396], ["N", 0.6667, 0.8333, 0.4396], ["N", 0.5, 0.0, 0.4396], ["N", 0.6667, 0.3333, 0.4396], ["N", 0.8333, 0.6667, 0.4396], ["N", 0.8333, 0.1667, 0.4396], ["Ga", 0.0, 0.5, 0.3958], ["Ga", 0.1667, 0.8333, 0.3958], ["Ga", 0.0, 0.0, 0.3958], ["Ga", 0.1667, 0.3333, 0.3958], ["Ga", 0.3333, 0.6667, 0.3958], ["Ga", 0.3333, 0.1667, 0.3958], ["Ga", 0.5, 0.5, 0.3958], ["Ga", 0.6667, 0.8333, 0.3958], ["Ga", 0.5, 0.0, 0.3958], ["Ga", 0.6667, 0.3333, 0.3958], ["Ga", 0.8333, 0.6667, 0.3958], ["Ga", 0.8333, 0.1667, 0.3958], ["N", 0.1667, 0.6667, 0.3815], ["N", 0.3333, 1.0, 0.3815], ["N", 0.1667, 0.1667, 0.3815], ["N", 0.3333, 0.5, 0.3815], ["N", 0.5, 0.8333, 0.3815], ["N", 0.5, 0.3333, 0.3815], ["N", 0.6667, 0.6667, 0.3815], ["N", 0.8333, 1.0, 0.3815], ["N", 0.6667, 0.1667, 0.3815], ["N", 0.8333, 0.5, 0.3815], ["N", 0.0, 0.8333, 0.3815], ["N", 1.0, 0.3333, 0.3815], ["H", 0.3333, 1.0, 0.3586], ["H", 0.1667, 0.1667, 0.3586], ["H", 0.3333, 0.5, 0.3586], ["H", 0.5, 0.8333, 0.3586], ["H", 0.6667, 0.6667, 0.3586], ["H", 0.6667, 0.1667, 0.3586], ["H", 0.8333, 0.5, 0.3586], ["H", 0.0, 0.8333, 0.3586], ["H", 1.0, 0.3333, 0.3586], ["Ga", 0.0028, 0.5079, 0.9995], ["Ga", 0.1732, 0.8418, 0.0013], ["Ga", 0.0026, 0.0028, 0.0014], ["Ga", 0.1709, 0.3366, 0.0009], ["Ga", 0.3358, 0.6766, 0.9986], ["Ga", 0.3409, 0.1734, 0.9994], ["Ga", 0.5031, 0.5056, 0.0012], ["Ga", 0.6683, 0.8384, 0.0012], ["Ga", 0.5044, 0.0062, 0.9996], ["Ga", 0.6692, 0.3392, 0.0009], ["Ga", 0.8284, 0.667, 0.0011], ["Ga", 0.8374, 0.1728, 0.9992], ["N", 0.1696, 0.6721, 0.0142], ["N", 0.3397, 0.0067, 0.0148], ["N", 0.1707, 0.1702, 0.0148], ["N", 0.3353, 0.508, 0.0135], ["N", 0.5016, 0.8395, 0.0145], ["N", 0.5043, 0.34, 0.0152], ["N", 0.668, 0.6729, 0.0158], ["N", 0.8364, 0.0066, 0.0144], ["N", 0.6706, 0.1717, 0.0138], ["N", 0.8365, 0.5041, 0.0148], ["N", 0.0006, 0.8336, 0.0142], ["N", 0.0031, 0.3395, 0.0137], ["Ga", 0.1673, 0.667, 0.0579], ["Ga", 0.3347, 0.0013, 0.0582], ["Ga", 0.1677, 0.1672, 0.0582], ["Ga", 0.3337, 0.5016, 0.0577], ["Ga", 0.4998, 0.8341, 0.058], ["Ga", 0.5003, 0.3339, 0.0583], ["Ga", 0.6669, 0.6675, 0.0588], ["Ga", 0.8336, 0.0011, 0.0581], ["Ga", 0.6671, 0.167, 0.0578], ["Ga", 0.834, 0.5004, 0.0582], ["Ga", 0.9999, 0.8329, 0.0581], ["Ga", 0.0001, 0.3341, 0.0577], ["N", 0.0, 0.5, 0.0725], ["N", 0.1667, 0.8333, 0.0725], ["N", 0.0, 0.0, 0.0725], ["N", 0.1667, 0.3333, 0.0725], ["N", 0.3333, 0.6667, 0.0725], ["N", 0.3333, 0.1667, 0.0725], ["N", 0.5, 0.5, 0.0725], ["N", 0.6667, 0.8333, 0.0725], ["N", 0.5, 0.0, 0.0725], ["N", 0.6667, 0.3333, 0.0725], ["N", 0.8333, 0.6667, 0.0725], ["N", 0.8333, 0.1667, 0.0725], ["Ga", 0.0, 0.5, 0.1164], ["Ga", 0.1667, 0.8333, 0.1164], ["Ga", 0.0, 0.0, 0.1164], ["Ga", 0.1667, 0.3333, 0.1164], ["Ga", 0.3333, 0.6667, 0.1164], ["Ga", 0.3333, 0.1667, 0.1164], ["Ga", 0.5, 0.5, 0.1164], ["Ga", 0.6667, 0.8333, 0.1164], ["Ga", 0.5, 0.0, 0.1164], ["Ga", 0.6667, 0.3333, 0.1164], ["Ga", 0.8333, 0.6667, 0.1164], ["Ga", 0.8333, 0.1667, 0.1164], ["N", 0.1667, 0.6667, 0.1307], ["N", 0.3333, 1.0, 0.1307], ["N", 0.1667, 0.1667, 0.1307], ["N", 0.3333, 0.5, 0.1307], ["N", 0.5, 0.8333, 0.1307], ["N", 0.5, 0.3333, 0.1307], ["N", 0.6667, 0.6667, 0.1307], ["N", 0.8333, 1.0, 0.1307], ["N", 0.6667, 0.1667, 0.1307], ["N", 0.8333, 0.5, 0.1307], ["N", 0.0, 0.8333, 0.1307], ["N", 1.0, 0.3333, 0.1307], ["Ga", 0.1667, 0.6667, 0.1745], ["Ga", 0.3333, 1.0, 0.1745], ["Ga", 0.1667, 0.1667, 0.1745], ["Ga", 0.3333, 0.5, 0.1745], ["Ga", 0.5, 0.8333, 0.1745], ["Ga", 0.5, 0.3333, 0.1745], ["Ga", 0.6667, 0.6667, 0.1745], ["Ga", 0.8333, 1.0, 0.1745], ["Ga", 0.6667, 0.1667, 0.1745], ["Ga", 0.8333, 0.5, 0.1745], ["Ga", 0.0, 0.8333, 0.1745], ["Ga", 1.0, 0.3333, 0.1745], ["N", 0.0, 0.5, 0.1889], ["N", 0.1667, 0.8333, 0.1889], ["N", 0.0, 0.0, 0.1889], ["N", 0.1667, 0.3333, 0.1889], ["N", 0.3333, 0.6667, 0.1889], ["N", 0.3333, 0.1667, 0.1889], ["N", 0.5, 0.5, 0.1889], ["N", 0.6667, 0.8333, 0.1889], ["N", 0.5, 0.0, 0.1889], ["N", 0.6667, 0.3333, 0.1889], ["N", 0.8333, 0.6667, 0.1889], ["N", 0.8333, 0.1667, 0.1889], ["Ga", 0.0, 0.5, 0.2327], ["Ga", 0.1667, 0.8333, 0.2327], ["Ga", 0.0, 0.0, 0.2327], ["Ga", 0.1667, 0.3333, 0.2327], ["Ga", 0.3333, 0.6667, 0.2327], ["Ga", 0.3333, 0.1667, 0.2327], ["Ga", 0.5, 0.5, 0.2327], ["Ga", 0.6667, 0.8333, 0.2327], ["Ga", 0.5, 0.0, 0.2327], ["Ga", 0.6667, 0.3333, 0.2327], ["Ga", 0.8333, 0.6667, 0.2327], ["Ga", 0.8333, 0.1667, 0.2327], ["N", 0.1667, 0.6667, 0.2471], ["N", 0.3333, 1.0, 0.2471], ["N", 0.1667, 0.1667, 0.2471], ["N", 0.3333, 0.5, 0.2471], ["N", 0.5, 0.8333, 0.2471], ["N", 0.5, 0.3333, 0.2471], ["N", 0.6667, 0.6667, 0.2471], ["N", 0.8333, 1.0, 0.2471], ["N", 0.6667, 0.1667, 0.2471], ["N", 0.8333, 0.5, 0.2471], ["N", 0.0, 0.8333, 0.2471], ["N", 1.0, 0.3333, 0.2471], ["H", 0.3333, 1.0, 0.2699], ["H", 0.1667, 0.1667, 0.2699], ["H", 0.3333, 0.5, 0.2699], ["H", 0.5, 0.8333, 0.2699], ["H", 0.6667, 0.6667, 0.2699], ["H", 0.6667, 0.1667, 0.2699], ["H", 0.8333, 0.5, 0.2699], ["H", 0.0, 0.8333, 0.2699], ["H", 1.0, 0.3333, 0.2699], ["O", 0.1141, 0.2915, 0.85], ["O", 0.1341, 0.3057, 0.7884], ["Lu", 0.3276, 0.4508, 0.762], ["O", 0.7861, 0.5841, 0.8394], ["Lu", 0.1774, 0.1549, 0.9365], ["O", 0.8829, 0.2786, 0.7798], ["O", 0.5147, 0.5171, 0.9038], ["Hf", 0.365, 0.9549, 0.8126], ["O", 0.8214, 0.6369, 0.6685], ["O", 0.4861, 0.012, 0.7251], ["Lu", 0.6702, 0.1883, 0.9304], ["O", 0.2738, 0.0972, 0.7318], ["O", 0.7238, 0.0652, 0.898], ["O", 0.1654, 0.3203, 0.6692], ["Lu", 0.8064, 0.7373, 0.8753], ["O", 0.8204, 0.5948, 0.7263], ["O", 0.3152, 0.0808, 0.8369], ["O", 0.8952, 0.7812, 0.7792], ["O", 0.1615, 0.3249, 0.9593], ["Hf", 0.0772, 0.9264, 0.7571], ["Hf", 0.9787, 0.1727, 0.7612], ["O", 0.2631, 0.1789, 0.8908], ["O", 0.027, 0.5585, 0.8501], ["O", 0.4022, 0.0346, 0.8975], ["Lu", 0.8518, 0.4397, 0.754], ["O", 0.8861, 0.3365, 0.9022], ["Hf", 0.6166, 0.895, 0.8723], ["O", 0.6677, 0.8442, 0.9603], ["O", 0.0402, 0.5367, 0.7274], ["Lu", 0.9972, 0.664, 0.6945], ["O", 0.4254, 0.8366, 0.7793], ["Lu", 0.1491, 0.4726, 0.6961], ["O", 0.9848, 0.8715, 0.8442], ["O", 0.6744, 0.437, 0.7759], ["Lu", 0.0096, 0.7066, 0.8199], ["O", 0.0116, 0.5169, 0.9576], ["Lu", 0.168, 0.9428, 0.8759], ["O", 0.6967, 0.8121, 0.9022], ["O", 0.3218, 0.6367, 0.6702], ["Lu", 0.0587, 0.4266, 0.8132], ["O", 0.5071, 0.5, 0.6688], ["O", 0.0116, 0.1812, 0.9111], ["O", 0.9866, 0.8844, 0.9053], ["Lu", 0.3154, 0.4201, 0.8796], ["O", 0.0148, 0.5716, 0.7865], ["Hf", 0.0347, 0.3733, 0.9352], ["O", 0.7649, 0.0986, 0.7273], ["O", 0.8153, 0.0409, 0.846], ["Lu", 0.4589, 0.7049, 0.8141], ["O", 0.6146, 0.277, 0.8417], ["Lu", 0.5093, 0.6835, 0.9331], ["Lu", 0.2069, 0.6824, 0.7583], ["Hf", 0.6468, 0.4834, 0.9334], ["O", 0.1686, 0.7778, 0.9043], ["O", 0.6503, 0.8149, 0.6698], ["O", 0.7986, 0.1315, 0.6697], ["Lu", 0.4879, 0.6482, 0.6965], ["O", 0.3539, 0.715, 0.9571], ["O", 0.1748, 0.8323, 0.6693], ["Hf", 0.3121, 0.9779, 0.6975], ["O", 0.189, 0.8519, 0.9599], ["O", 0.52, 0.524, 0.9605], ["Lu", 0.4892, 0.2338, 0.7558], ["O", 0.3116, 0.1321, 0.6722], ["O", 0.8423, 0.1833, 0.9567], ["O", 0.1899, 0.8768, 0.7864], ["O", 0.4847, 0.0134, 0.6696], ["O", 0.6382, 0.8052, 0.7324], ["Lu", 0.8083, 0.4307, 0.8683], ["Lu", 0.9946, 0.7314, 0.9349], ["O", 0.3178, 0.5989, 0.73], ["Lu", 0.8122, 0.9665, 0.6958], ["O", 0.993, 0.0062, 0.6707], ["O", 0.3501, 0.5956, 0.8523], ["O", 0.8204, 0.5865, 0.9036], ["O", 0.1218, 0.2975, 0.7303], ["O", 0.0469, 0.0532, 0.7888], ["Hf", 0.4542, 0.2119, 0.8732], ["O", 0.2625, 0.5707, 0.7913], ["Hf", 0.3484, 0.8759, 0.9323], ["O", 0.0073, 0.5054, 0.6687], ["Hf", 0.6559, 0.1553, 0.6939], ["O", 0.8673, 0.2999, 0.8415], ["O", 0.748, 0.9959, 0.7844], ["Lu", 0.6917, 0.6361, 0.7557], ["O", 0.2263, 0.8139, 0.8423], ["Lu", 0.2222, 0.2112, 0.819], ["O", 0.3478, 0.1832, 0.9593], ["O", 0.6648, 0.3084, 0.6671], ["Hf", 0.5977, 0.9443, 0.7522], ["Lu", 0.8368, 0.9841, 0.9327], ["O", 0.4117, 0.3525, 0.8473], ["O", 0.6609, 0.773, 0.8422], ["Lu", 0.2182, 0.6561, 0.8748], ["Lu", 0.5857, 0.4463, 0.8171], ["O", 0.6712, 0.3456, 0.9594], ["O", 0.979, 0.0131, 0.7316], ["O", 0.4407, 0.8005, 0.9], ["O", 0.6638, 0.2995, 0.7243], ["Lu", 0.8481, 0.9056, 0.8137], ["O", 0.524, 0.9383, 0.8355], ["O", 0.5127, 0.4886, 0.7288], ["O", 0.5365, 0.5931, 0.7903], ["O", 0.3822, 0.2996, 0.7857], ["Lu", 0.6534, 0.4659, 0.6932], ["Lu", 0.7104, 0.145, 0.8147], ["O", 0.5114, 0.0187, 0.9571], ["O", 0.187, 0.4857, 0.9054], ["O", 0.0007, 0.996, 0.9604], ["O", 0.1465, 0.8268, 0.7273], ["Lu", 0.1577, 0.1638, 0.6973], ["Hf", 0.9279, 0.207, 0.873], ["O", 0.5321, 0.1118, 0.7867], ["O", 0.8051, 0.6438, 0.9599], ["O", 0.6155, 0.321, 0.9018]]}, "definitions": "The barrier for holes is the channel's valence edge less the insulator's, and that for electrons is the insulator's conduction edge less the channel's. By our own rule, the glass's valence edge passes over one filled level for every 20 anions, which in oxides usually puts it 0.2 to 0.7 eV under the highest, and with nitrogen can put it further. Its conduction edge passes over up to as many empty levels that are spread over fewer than ten atoms.", "run_times": ["r²SCAN and HSE06 on the channel's crystal (4 atoms): 11 s on 16 vCPUs (Intel Xeon).", "melt, quench and vibrations of the glass with PET-MAD, 6 runs (98 atoms): 1,496 to 2,487 s each on 4 vCPUs (AMD EPYC, Intel Xeon).", "r²SCAN relaxation of the glass in the DFT code, 6 runs (98 atoms): 164 to 827 s each on 16 vCPUs (AMD EPYC, Intel Xeon).", "levels of the glass in the DFT code, once with HSE06 and twice with dielectric-dependent PBE0, 6 runs (98 atoms): 479 to 1,295 s each on 16 vCPUs (AMD EPYC, Intel Xeon).", "melt and quench of the insulator on the channel with PET-MAD, 10 runs (283 atoms): 950 to 2,119 s each on 16 vCPUs (AMD EPYC, Intel Xeon).", "r²SCAN relaxation of the stack in the DFT code, 10 runs (373 atoms): 383 to 967 s each on 16 vCPUs (AMD EPYC, Intel Xeon)."]}